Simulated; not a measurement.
{"formula": "Ca3VN3", "space_group": "Cmcm", "property": "Seebeck coefficient against doping and temperature", "of": {"carriers": "holes"}, "method": {"name": "Boltzmann equation at a constant relaxation time, on HSE06's bands with spin–orbit coupling, as our own script fitted them to its levels and r²SCAN's", "program": "The DFT code and BoltzTraP2 26.3.1"}, "notes": ["BoltzTraP2 interpolated the bands from 310 k-points that symmetry leaves distinct, and misses further points near the edges by about 2 meV.", "Each mass is that of one parabolic band with as many holes and the same conductivity or Seebeck coefficient.", "While one sign of carrier conducts, the coefficient depends on how the relaxation time changes with energy, and not on its length. The second set of values has scattering in proportion to the density of states, which in doped crystals missed measurements by more, nearly always falling short, and sometimes had the wrong sign.", "Doping only moves the Fermi level in the static crystal's bands, which is crude at 10²¹ per cm³. Phonon drag and polarons are left out, and whether the crystal can be so doped or so heated isn't calculated."], "caution": "Some of these results are doubtful; see the notes after them.", "structure": {"cell": {"a": 8.49, "b": 10.329, "c": 5.053}, "sites": [["Ca", "4c", 0, 0.1083, 0.25], ["Ca", "8g", 0.2138, 0.3848, 0.25], ["V", "4c", 0, 0.6973, 0.25], ["N", "4c", 0, 0.8728, 0.25], ["N", "8g", 0.1928, 0.6241, 0.25]], "relaxed_in": "r²SCAN", "starting_structure": "a measured one from the Crystallography Open Database"}, "values": {"net_doping_per_cm3": [1e+18, 1e+19, 1e+20, 1e+21], "seebeck_coefficient_microvolt_per_K": {"300 K": [749, 551, 351, 144], "600 K": [778, 580, 381, 176], "900 K": [795, 596, 397, 193]}, "seebeck_coefficient_with_scattering_by_density_of_states_microvolt_per_K": {"300 K": [773, 574, 376, 173], "600 K": [807, 608, 409, 204], "900 K": [820, 622, 423, 218]}, "seebeck_coefficient_by_axis_microvolt_per_K": {"a": {"300 K": [661, 463, 263, 50], "600 K": [700, 502, 303, 96], "900 K": [732, 537, 338, 141]}, "b": {"300 K": [690, 492, 294, 99], "600 K": [744, 546, 347, 149], "900 K": [777, 581, 383, 187]}, "c": {"300 K": [750, 551, 352, 144], "600 K": [779, 580, 381, 176], "900 K": [795, 596, 397, 194]}}, "conductivity_over_relaxation_time_1e18_per_ohm_m_s": {"300 K": [0.02, 0.2, 2.0, 19], "600 K": [0.018, 0.18, 1.8, 18], "900 K": [0.017, 0.17, 1.7, 16]}, "conductivity_over_relaxation_time_by_axis_1e18_per_ohm_m_s": {"a": {"300 K": [0.00021, 0.0021, 0.02, 0.12], "600 K": [0.0001, 0.001, 0.0097, 0.068], "900 K": [6.7e-05, 0.00067, 0.0066, 0.051]}, "b": {"300 K": [0.00025, 0.0025, 0.024, 0.17], "600 K": [0.00016, 0.0016, 0.015, 0.13], "900 K": [0.00013, 0.0013, 0.013, 0.12]}, "c": {"300 K": [0.058, 0.58, 5.8, 57], "600 K": [0.054, 0.54, 5.4, 52], "900 K": [0.05, 0.5, 5.0, 49]}}, "undoped_seebeck_coefficient_microvolt_per_K": {"900 K": -232}, "undoped_seebeck_coefficient_with_scattering_by_density_of_states_microvolt_per_K": {"900 K": -295}, "undoped_seebeck_coefficient_by_axis_microvolt_per_K": {"a": {"900 K": -1181}, "b": {"900 K": -1145}, "c": {"900 K": -156}}, "undoped_conductivity_over_relaxation_time_1e18_per_ohm_m_s": {"900 K": 0.0003}, "undoped_conductivity_over_relaxation_time_by_axis_1e18_per_ohm_m_s": {"a": {"900 K": 2.9e-05}, "b": {"900 K": 4.1e-05}, "c": {"900 K": 0.00084}}, "undoped_carriers_of_each_sign_per_cm3": {"900 K": 7200000000000000.0}, "fermi_level_below_the_valence_band_top_eV": {"300 K": [-0.17, -0.11, -0.05, 0.02], "600 K": [-0.38, -0.26, -0.14, 0.0], "900 K": [-0.59, -0.42, -0.24, -0.04]}, "conductivity_mass_in_electron_masses": {"300 K": [1.4, 1.4, 1.4, 1.5], "600 K": [1.6, 1.6, 1.6, 1.6], "900 K": [1.7, 1.7, 1.7, 1.7]}, "seebeck_mass_in_electron_masses": {"300 K": [7.2, 7.2, 7.1, 5.7], "600 K": [4.5, 4.5, 4.5, 3.9], "900 K": [3.4, 3.4, 3.4, 3.0]}, "highest_power_factor_over_relaxation_time_1e10_W_per_m_K2_s": {"300 K": 43, "600 K": 55, "900 K": 61}, "doping_at_that_power_factor_per_cm3": {"300 K": 6e+20, "600 K": 9e+20, "900 K": 1e+21}, "seebeck_coefficient_at_that_power_factor_microvolt_per_K": {"300 K": 191, "600 K": 190, "900 K": 193}, "gap_of_these_bands_eV": 1.89}, "ground_state": {"method": "r²SCAN", "program": "dft", "energy_above_hull_meV_per_atom": 0, "magnetic_order": "none"}, "notes_on_the_results": {"notes": ["The bands are r²SCAN's, corrected by a fit to HSE06's own levels at 54 k-points. Near the edges the fit misses a point that is left out of it by about 8 meV, on average.", "The bands have a gap of 1.89 eV, against a gap of 1.06 eV in r²SCAN with spin–orbit coupling.", "Within 0.3 eV of their top, the valence bands have maxima at the zone-boundary point k = (0, 0, 0.5) (one valley, shared by 2 bands). Here k is in the reciprocal axes of the conventional cell. Valleys with a barrier of under 15 meV between them count as one.", "The undoped values hang on the gap, and the coefficient above all on the assumption that electrons and holes have the same relaxation time. At 900 K they hold only for a perfect crystal, since a real one's defects can outnumber so few carriers. At 900 K the coefficient can be tens of μV/K off, since the sums count no state over 18 kT from the Fermi level. At 300 and 600 K the gap is too wide for the sums to give them.", "The values without an axis are for grains of all orientations side by side. It can conduct under 5% as well along a and along b as it does at best, so the coefficient there is of little use.", "The highest power factor is sought among the dopings of 10¹⁷ to 10²¹ per cm³ that give the coefficient the carriers' own sign, and leave the Fermi level within 0.5 eV of the gap. At 900 K it is still rising at one of those limits.", "The remaining notes are on the crystal's structure and ground state.", "At its size, the gap in r²SCAN is typically 20 to 40% too narrow, by our tests, and can be under half the real one."], "on_the_method": {"known_error": "In our only tests with gaps over 1 eV in r²SCAN, on three oxides and TiCoSb, whose gaps reach 2.2 eV, it fell short of all 14 measured coefficients, typically by a third."}}, "run_times": {"this_property": ["r²SCAN+SOC single point with band energies, 7 runs (14 atoms, 48 k-points): from 9 s (bands at 8 k-points) to 41 s (bands at 92 k-points) on 16 vCPUs (AMD EPYC), summing to 2.9 min.", "Gaussian-process model of a hybrid's correction to the bands, 4 runs: 1 to 2 s each on 4 vCPUs (AMD EPYC), summing to 7 s.", "HSE06+SOC single point with band energies, 3 runs (14 atoms, 16 k-points, light settings): from 2.2 min to 3.6 min (both of those: bands at 14 k-points) on 16 vCPUs (AMD EPYC), summing to 8.3 min.", "BoltzTraP2, band interpolation and Boltzmann transport (14 atoms, 8 bands, 310 irreducible k-points): 5 s on 4 vCPUs (AMD EPYC).", "BoltzTraP2, band interpolation and search for valleys (14 atoms, 8 bands, 310 irreducible k-points): 3 s on 4 vCPUs (AMD EPYC).", "Together these used 3.0 vCPU-hours."]}}